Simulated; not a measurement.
{"property": "adsorption energy", "adsorbate": "WCl5", "adsorbate_name": "tungsten pentachloride", "adsorbate_formula": "Cl5W", "surface": "bare bixbyite In₂O₃(111)", "series": ["Adsorption of compounds of W on bare bixbyite In₂O₃(111), changing the ligands", "Adsorption of the compounds MCl5 on bare bixbyite In₂O₃(111), changing the central atom M", "Adsorption of WCl5 on bare oxides, changing the oxide", "Adsorption of WCl5 on bixbyite In₂O₃(111), changing how the surface is ended"], "definition": "The energy of the slab with one adsorbate, less those of the relaxed clean slab and the free adsorbate, so that a negative one means binding. It has no zero-point, thermal or spin–orbit term.", "method": "Plane-wave PAW DFT, with a dipole correction and Gaussian smearing of 0.01 eV, extrapolated to none. r²SCAN+rVV10 relaxed the slabs at a cutoff of 570 eV with the Γ point. rev-vdW-DF2, RPBE-D3 and HSE06-D3 are self-consistent single points on those structures, at 510 eV. D3 is the dftd3 library's, with zero damping for RPBE and Becke–Johnson damping for HSE06. The free adsorbate is in a box, at Γ. The DFT code's cutoffs are the middle of a smooth edge, and its single points have its search for lower electronic states. Its runs with the adsorbate are spin-polarised, with the total moment held. This state may have a partly filled band, so it and the clean slab also had single points with a Γ-centred 3×3 mesh. Those move its energy in r²SCAN+rVV10 only by 0.02 eV (1% of the first value), and the first mesh's values are kept. The lowest few structures were ranked again on the denser mesh, which gives the other relaxed structures' energies.", "slab": "The slab was cut from the bulk crystal, with 3 trilayers, of which the lowest is held. Its back is bare and relaxed. Its cell has 72 O and 48 In, and one adsorbate on one side, which is 0.56 per nm².", "search": "The learned potential PET-MAD with D3 and another learned potential proposed poses from 208 starts and 48 further moves. DFT took a few steps in 12 trials, and went on to relax 5. The search was for the whole molecule, and didn't look for its reactions, whose products may lie much lower. Starts were put in contact, so a barrier may lie between the gas and a structure here.", "known_errors": "Against 25 measured energies of small molecules on bare MgO, TiO₂ and ZnO, r²SCAN+rVV10 passed our check. It missed them by 0.12 eV on average (20% of their mean), always binding too strongly, and changes between like cases by 0.08 eV (23%). The other methods' errors in the energies were 9% in rev-vdW-DF2, 17% in RPBE-D3, 24% in HSE06-D3 and 19% in ωB97M-V. None of those adsorbates had Cl or W, so this case counts as unchecked. In 76 adsorptions of molecules on silicon and, less often, its oxide and nitride, mostly weak ones, the mean differences from our values corrected to CCSD(T) were 8% (0.05 eV) for r²SCAN+rVV10, 10% for rev-vdW-DF2, 12% for ωB97M-V, 15% for RPBE-D3 and 17% for HSE06-D3. In 70 random cases, two searches that were at least as thorough as this one differed by over 0.05 eV in five (by up to 1.2 eV, or about 50%), and in a sixth only one of them found a minimum with the molecule whole. So a lower structure is missed in a few per cent or more. In 25 cases, 1.3 to 2 times the area moved the energy by 0.02 eV on average (1%), and 0.19 at most. In 27 cases on nine crystalline faces, a slab half as thick again moved it by 0.01 eV on average (1%) and 0.08 at most, but on rutile TiO₂(110) the thickness moved it by up to 0.3 eV (12%).", "doubts": ["Some of these results are doubtful; see the notes after them."], "adsorption_energy_eV": {"r²SCAN+rVV10": -3.23, "rev-vdW-DF2": -2.71, "RPBE-D3": -2.55, "HSE06-D3": -3.52}, "agreement": "The 4 functionals agree on the sign. They span 0.97 eV, or 30% of r²SCAN+rVV10's value.", "lower_product_from_another_start": {"about": "So in r²SCAN+rVV10 the whole adsorbate is at best metastable. The barrier to this wasn't calculated and may be high, and other products may lie lower.", "mesh": "Another of this case's structures may have a partly filled band, so this one and the clean slab also had single points with a Γ-centred 3×3 mesh. Those move its energy in r²SCAN+rVV10 only by 0.01 eV (0% of the first value), and the first mesh's values are kept.", "binding": "It is split into Cl4W (bonded to the surface's In and O) and Cl (bonded to the surface's In). Within the adsorbate 1 W–Cl bond opened. Within the slab 2 In–O bonds opened.", "energy_from_the_same_zero_eV": {"r²SCAN+rVV10": -3.41, "rev-vdW-DF2": -2.87, "RPBE-D3": -2.92, "HSE06-D3": -3.79}}, "log10_of_the_desorption_rate_per_s": {"about": "Only an estimate, which takes the binding energy for the barrier. Its prefactor of 1e16 per second is assumed, and could be off by two or three powers of ten. Each 0.1 eV of error in the energy is about another, and r²SCAN+rVV10 mostly binds too strongly, so the true rate is probably higher, and may lie outside the range. A reaction may come first.", "150 °C": {"r²SCAN+rVV10": -22, "range_over_the_functionals": [-26, -14]}, "300 °C": {"r²SCAN+rVV10": -12, "range_over_the_functionals": [-15, -6]}}, "in_r²SCAN+rVV10": {"geometry": {"about": "A bond here is a distance within 0.4 Å of the sum of two covalent radii, or 0.3 Å with H.", "binding": "Its W is bonded to 1 O of the surface; 2 of its Cl are each bonded to 1 In of the surface.", "bonds_to_the_surface": {"adsorbate W (which had bonds to 5 Cl) to surface O (which had bonds to 3 In)": {"ang": [1.82], "bond_index_ICOBI": [1.2]}, "adsorbate Cl (which had bonds to 1 W) to surface In (which had bonds to 5 O)": {"ang": [2.58, 2.6], "bond_index_ICOBI": [0.47, 0.43]}}, "height_of_its_lowest_Cl_over_the_outermost_O_ang": 0.99, "its_most_changed_bonds_free_and_adsorbed_ang": {"W–Cl": [[2.309, 2.659], [2.234, 2.497], [2.237, 2.302], [2.225, 2.275]]}, "largest_move_in_the_slab_but_for_H_ang": {"O": 0.54}, "shortest_distance_to_its_periodic_images_ang": 9.96}, "parts_of_the_energy_eV": {"straining_the_slab": 2.25, "straining_the_adsorbate": 2.07, "joining_the_two_in_those_shapes": -7.55}, "rVV10's_term_within_the_whole_eV": -0.61, "bader_charges_e": {"net_on_the_adsorbate's_atoms": -0.29, "at_its_closest_bonds_before_and_after": {"adsorbate W (which had bonds to 5 Cl)": [2.25, 2.41], "surface O (which had bonds to 3 In)": [-1.24, -1.14], "adsorbate Cl (which had bonds to 1 W)": [-0.42, -0.58], "surface In (which had bonds to 5 O)": [1.89, 1.91]}}, "dipole_of_the_free_adsorbate_debye": 0.58, "shift_of_the_vacuum_level_on_adsorption_eV": 0.67, "moments_muB": {"free_adsorbate": 1.0, "clean_slab": 0.0, "slab_with_the_adsorbate": 1.0, "of_which_on_the_adsorbate_by_hirshfeld": 0.99}, "vibrations": {"about": "Harmonic and unscaled. The slab is fixed but for atoms bonded to the adsorbate (unless 6.5 or more times as heavy as their partner), so some modes are partly the slab's. The zero-point change is with all of it fixed. The adsorbed list has only modes with over 12% of their kinetic energy on the adsorbate, so it may lack the W–O stretching against the surface, in which mostly the slab's lighter atom moves. Modes against the surface are rough, and those under 100 cm⁻¹ aren't listed.", "free_per_cm": [420, 410, 390, 362, 335, 188, 169, 166, 143, 108], "adsorbed_per_cm": [382, 371, 358, 339, 299, 262, 240, 229, 193, 180, 161, 151, 146, 142, 135, 126, 119, 111], "change_of_zero_point_energy_on_adsorption_eV": 0.02}, "other_relaxed_structures": [{"binding": "Its W is bonded to 1 O of the surface; 1 of its Cl is bonded to 1 In of the surface.", "closest_bonds": ["adsorbate W (which had bonds to 5 Cl) to surface O (which had bonds to 3 In), 1.84 Å", "adsorbate Cl (which had bonds to 1 W) to surface In (which had bonds to 5 O), 2.59 Å"], "energy_from_the_same_zero_eV": -3.19}], "structure": {"about": "In Å, from the slab's nearest atom, with z along the outward normal.", "cell_ang": [[14.324, 0.0, 0.0], [-7.162, 12.405, 0.0], [0.0, 0.0, 29.0]], "adsorbate": ["W -0.55 -0.17 1.73", "Cl 1.42 0.46 2.65", "Cl -0.21 -2.39 2.04", "Cl -2.99 -0.60 0.75", "Cl -1.78 0.13 3.65", "Cl -1.26 2.19 1.27"], "nearest_atoms_of_the_slab": ["O 0.00 0.00 0.00", "In -1.62 1.66 -1.23", "In -3.26 -1.84 -1.53", "O -1.70 3.83 -1.08", "O -1.73 -0.27 -2.16", "O -1.50 -2.85 -0.96", "O -5.05 -0.74 -1.81", "O 1.57 -2.73 -0.75", "O 3.47 0.32 -0.36", "In 0.00 -1.58 -1.60", "O 1.85 3.36 -0.35", "In 0.28 4.38 -1.42", "O 0.17 2.21 -2.27", "O -3.56 2.07 -1.94"]}}, "orbital_levels_from_the_vacuum_eV": {"about": "A thin slab's edges differ from a thick crystal's, and may be those of either face. An empty level within 1.2 eV of the vacuum is left out.", "r²SCAN+rVV10": {"clean_slab_over_the_whole_zone": {"highest_filled": -6.5, "lowest_empty": -5.09}, "free_adsorbate": {"highest_filled": -5.87, "lowest_empty": -5.34}, "with_the_adsorbate_on_the_mesh": {"highest_filled": -5.75, "lowest_empty": -5.71, "shares_of_those_on_the_adsorbate": [0.96, 0.03]}}, "HSE06": {"clean_slab_over_the_whole_zone": {"highest_filled": -7.18, "lowest_empty": -4.79}, "free_adsorbate": {"highest_filled": -6.64, "lowest_empty": -5.09}, "with_the_adsorbate_on_the_mesh": {"highest_filled": -6.44, "lowest_empty": -5.48, "shares_of_those_on_the_adsorbate": [0.98, 0.01]}}}, "notes_on_the_results": {"doubts": ["With the adsorbate the slab has little or no gap in r²SCAN+rVV10, so the energy may depend more than usual on the cell, the mesh and the functional."]}, "runs_below": "They are those on the slab with its adsorbate, and any that ran out of memory. The references' had like inputs, and are left out with their warnings. The first steps were stopped after six on purpose, which the DFT code can call a failure.", "run_times": ["relaxations with a learned potential, and not DFT (126 atoms): 37 s on one shared H100.", "search for poses with the learned potential PET-MAD-S 1.6.0 and D3 (126 atoms): 1,298 s on 16 vCPUs (AMD EPYC).", "run in the DFT code that needed more memory, 9 runs: 130 to 1,207 s each on 8 vCPUs (AMD EPYC, Intel Xeon).", "r²SCAN+rVV10 first steps from several poses in the DFT code, 4 runs (126 atoms): 386 to 1,318 s each on 16 vCPUs (AMD EPYC, Intel Xeon).", "r²SCAN+rVV10 relaxation, 3 runs (126 atoms): 139 to 1,355 s each on 16 vCPUs (AMD EPYC, Intel Xeon).", "r²SCAN+rVV10 relaxation (126 atoms): 231 s on 8 vCPUs (Intel Xeon).", "r²SCAN+rVV10 forces at displaced structures, for vibrations, in the DFT code, 2 runs (126 atoms): 2,540 to 7,688 s each on 16 vCPUs (AMD EPYC, Intel Xeon).", "r²SCAN+rVV10 single point, 4 runs (126 atoms): 434 to 1,297 s each on 16 vCPUs (AMD EPYC, Intel Xeon).", "rev-vdW-DF2 and RPBE single points, 3 runs (126 atoms): 244 to 411 s each on 16 vCPUs (AMD EPYC, Intel Xeon).", "HSE06 single point, 3 runs (126 atoms): 1,084 to 2,252 s each on 16 vCPUs (AMD EPYC, Intel Xeon).", "run in the DFT code that needed more memory: 4,063 s on 16 vCPUs (Intel Xeon).", "ωB97M-V single point (126 atoms): 3,548 s on 32 vCPUs (AMD EPYC).", "r²SCAN+rVV10 single point, 3 runs (126 atoms): 550 to 1,250 s each on 32 vCPUs (AMD EPYC, Intel Xeon).", "rev-vdW-DF2 single point (126 atoms): 745 s on 32 vCPUs (Intel Xeon).", "RPBE single point (126 atoms): 347 s on 32 vCPUs (Intel Xeon)."]}